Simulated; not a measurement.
{"formula": "Mg3TeO6", "space_group": "R3", "property": "point defect", "of": {"defect": "Cl on O's site", "site": ["O", "9b", 0.0451, 0.372, 0.2761]}, "method": {"name": "r²SCAN supercell at one k-point, searched from several starting structures in PBEsol, corrected for its size, and set against HSE06's band edges", "program": "VASP 6.6.1, with our DFT code for the band edges and the permittivity, and pydefect 0.10.1 for the correction"}, "notes": ["Charges from +1 to −1 were calculated, in a supercell of 80 atoms whose images lie 10.3 Å apart. There, at one mean-value k-point, away from Γ, VASP relaxed twelve defect structures with PBEsol, and then, with r²SCAN, the best at each charge that the defect held. A relaxation stops, often at its first step in the second functional, once it is predicted to gain under 4 meV more in the first or 8 meV in the second, and that gain is counted. One that runs out of steps may have up to 50 meV left. The size correction (after Kumagai and Oba) uses a static permittivity of 8.3 to 10.4 by axis. Of two sites it is on the one that is lowest at a charge of +1, by 0.13 eV in PBEsol. Its other charges were started only there, and on another site its levels may differ.", "The remaining notes are on the crystal's structure and ground state.", "The gap in r²SCAN is typically 20 to 30% too narrow, by our tests."], "caution": "Some of these results are doubtful; see the notes after them.", "values": {"host_band_gap_eV": 5.04, "stable_charges": [1, 0, -1], "transition_levels": [{"charges": "+1/0", "above_valence_band_eV": 4.02, "below_conduction_band_eV": 1.01}, {"charges": "0/-1", "above_valence_band_eV": 4.24, "below_conduction_band_eV": 0.79}], "formation_energy_with_fermi_level_at_valence_band_top_eV": {"+1": -0.28, "0": 3.75, "-1": 7.99}, "formation_energy_with_fermi_level_in_mid_gap_eV": 2.24, "growth_for_these_energies": {"favours_the_defect": "most", "chemical_potentials_from_elements_at_0_K_eV": {"Cl": -1.2, "O": -1.73}, "in_equilibrium_with": ["Cl₂ gas at 1000 K and 1 bar", "solid MgO from the Materials Project", "solid Mg₅(TeO₃)₄Cl₂ (structure by analogy)"]}, "unpaired_electrons": {"+1": 0, "0": 1, "-1": 0}, "capture_of_a_carrier": {"charge_before": 0, "captures": "hole", "zero_phonon_line_eV": 4.02, "relaxation_energy_eV": 1.44, "mean_phonon_energy_meV": 65, "huang_rhys_factor": 22.1, "classical_barrier_to_nonradiative_capture_eV": 1.16, "emission_peak_if_radiative_eV": 2.58, "emission_width_at_300_K_eV": 0.78}}, "structure": {"cell": {"a": 5.146, "c": 13.839}, "sites": [["Mg", "3a", 0, 0, 0], ["Mg", "3a", 0, 0, 0.2104], ["Mg", "3a", 0, 0, 0.4938], ["Te", "3a", 0, 0, 0.6991], ["O", "9b", 0.0352, 0.6983, 0.7698], ["O", "9b", 0.0451, 0.372, 0.2761]], "relaxed_in": "r²SCAN", "starting_structure": "a calculated one from the Open Quantum Materials Database"}, "ground_state": {"method": "r²SCAN", "program": "our DFT code", "energy_above_hull_meV_per_atom": 10, "magnetic_order": "none"}, "notes_on_the_results": {"notes": ["Aligned by the mean electrostatic potential, HSE06's valence-band top lies 0.87 eV below r²SCAN's, and its conduction-band bottom 0.28 eV above r²SCAN's, whose gap is 3.89 eV with the supercell's settings. These values leave out spin–orbit coupling, which hardly changes the ground state's gap. Unless it is said below, a deep level stays put while those edges move, so its depth changes by that edge's shift.", "At a charge of +1, it has 3 Mg at 2.26 to 2.44 Å, 1 Te at 2.46 Å and 1 O at 2.76 Å, where O had 1 Te at 1.95 Å and 3 Mg at 2.02 to 2.19 Å, and lies 0.3 Å off the site. At a charge of 0, with one unpaired electron and 82% of the atoms' spin on one Te and four O, it has 3 Mg at 2.22 to 2.40 Å and 1 Te at 2.60 Å, where O had 1 Te at 1.95 Å and 3 Mg at 2.02 to 2.19 Å, and lies 0.4 Å off the site. At a charge of −1, it has 3 Mg at 2.23 to 2.38 Å and 1 Te at 2.63 Å, where O had 1 Te at 1.95 Å and 3 Mg at 2.02 to 2.19 Å, and lies 0.5 Å off the site.", "At a charge of 0 the defect can capture a hole from the valence-band top, which frees 4.02 eV. The atoms then move, by 1.7 amu^½ Å in mass-weighted distance, and give 1.44 eV to phonons, so the emission peaks at 2.58 eV. Of that relaxation, 0.37 eV is the correction for the cell's size, mostly for the ions' polarisation beyond it. The motion and its forces are only those within the cell. By the forces that set off that motion, the phonons' mean energy is 65 meV, and so the Huang–Rhys factor is 22. That makes the band 0.72 eV wide at half its height in the cold, and 0.78 eV at 300 K. The two states' parabolas cross 1.2 eV up, which is the classical barrier to capture without light. Any error in HSE06's gap passes into these energies. Stiff modes rule the phonons' mean energy, so the Huang–Rhys factor is a lower bound. The hole is taken from its band's edge, though by this method it first traps itself in this crystal, by 0.99 eV, which would lower the zero-phonon line by as much. In our tests in GaN, this method's emission peaks were 0.15 to 0.9 eV too low.", "Cl₂ and O₂ are taken as no richer than at 1000 K and 1 bar, and all else is at 0 K. With the Fermi level less than 0.28 eV above the valence-band top its energy is below zero, so it would form until it had pushed the Fermi level back. The supercell's shape and volume were held, and the strain around this Cl reaches its images, so the formation energies may be too high or too low.", "The charge 0 is stable by only 0.11 eV, which is within this method's error, so it may not be stable at all. Only the nearest neighbours are listed, so longer bonds may be left out. HSE06 often makes so wide a gap too narrow, by a few tenths of an eV or, in the widest, by over 2 eV, so levels may lie further from one edge or both than is given, and one just inside the true gap may be missed. The edges' error also passes into the formation energies of charged states, and of those with a shallow or localised carrier.", "The remaining notes are on the crystal's structure and ground state.", "The crystal lies 10 meV per atom above another structure of this formula, one from the Materials Project in space group R-3."], "on_the_method": {"known_error": "Twenty donors' levels were 0.15 eV from measured ones on average, but the seven deeper than 0.1 eV were 0.4 off and the worst 1.4; formation energies were 0.5 eV off for Schottky and Frenkel pairs, nearly all in halides, and a like calculation of neutral oxygen vacancies was 0.8 eV off."}}, "run_times": {"this_property": ["Our DFT code, r²SCAN single point (10 atoms, 98 k-points): 8 s on 4 vCPUs (Intel Xeon).", "Our DFT code, HSE06 single point with band energies (10 atoms, 4×4×4 k-mesh, bands at 2 k-points): 26 s on 16 vCPUs (Intel Xeon).", "Our DFT code, r²SCAN single point with band energies (10 atoms, 6×6×6 k-mesh, bands at 4 k-points): 10 s on 4 vCPUs (Intel Xeon).", "Our DFT code, r²SCAN DFPT Γ-point phonons, permittivity and Born charges with their ground state (10 atoms, 98 k-points, further k-points of its own for the field's response): 26 s on 16 vCPUs (Intel Xeon).", "pydefect, finite-size charge corrections, 13 runs: 2 to 3 s each on 4 vCPUs (AMD EPYC), summing to 34 s.", "Its runs, timed or not, include those on the perfect crystal, and any on an element, but not those behind its hull of competing phases."]}}